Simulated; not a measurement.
{"formula": "Ca2TaN3", "space_group": "Cmc2_1", "property": "electric field gradients and quadrupole couplings", "method": {"name": "r²SCAN", "program": "dft", "known_error": "In our tests on 74 crystals, 83 quadrupole couplings of various elements lay typically 10% from the measured ones, and within 25% four times in five, though small ones can be far off."}, "notes": ["The gradients are for atoms at rest. Vzz is the tensor's principal value of largest size. A coupling is the size of eQVzz/h, for the isotope's tabulated quadrupole moment Q (Stone, IAEA, INDC(NDS)-0833, 2021). A site's number counts its element's sites in the structure's order.", "Spin–orbit coupling is left out, which can move the gradients at and beside Ta. In our tests it moved some heavy elements' by next to nothing, and Bi's in Bi₂Se₃ by over half.", "The remaining notes are on the crystal's structure and ground state.", "The gap in r²SCAN is typically 20 to 30% too narrow, by our tests.", "With spin–orbit coupling a gap in r²SCAN is usually too narrow, so it needn't be nearer the real one than the gap without."], "structure": {"cell": {"a": 11.34, "b": 6.696, "c": 5.123}, "sites": [["Ca", "8b", 0.1648, 0.1637, 0], ["Ta", "4a", 0, 0.3408, 0.4668], ["N", "4a", 0, 0.3747, 0.0876], ["N", "8b", 0.1428, 0.1914, 0.5249]], "relaxed_in": "r²SCAN", "starting_structure": "a calculated one from the Alexandria database"}, "values": {"sites": {"Ca": {"Vzz_1e21_V_per_m2": -0.39, "asymmetry": 0.66, "isotope": "43Ca", "quadrupole_coupling_size_MHz": 0.382, "highest_NQR_line_MHz": 0.078}, "Ta": {"Vzz_1e21_V_per_m2": 28.7, "asymmetry": 0.23, "isotope": "181Ta", "quadrupole_coupling_size_MHz": 2202, "highest_NQR_line_MHz": 469}, "N1": {"Vzz_1e21_V_per_m2": 0.84, "asymmetry": 0.18, "Vzz_axis": "at 49° to its shortest bond (to Ta)", "isotope": "14N", "quadrupole_coupling_size_MHz": 0.414, "highest_NQR_line_MHz": 0.329}, "N2": {"Vzz_1e21_V_per_m2": -2.07, "asymmetry": 0.5, "Vzz_axis": "towards a neighbouring Ta", "isotope": "14N", "quadrupole_coupling_size_MHz": 1.02, "highest_NQR_line_MHz": 0.896}}}, "ground_state": {"method": "r²SCAN", "program": "dft", "energy_above_hull_meV_per_atom": 0, "magnetic_order": "none"}, "notes_on_the_results": {"notes": ["By Löwdin's projections, N1's p orbital along the axis of Vzz holds 1.41 electrons, and the two across it 1.44 each on average; N2's p orbital along the axis of Vzz holds 1.45 electrons, and the two across it 1.43 each on average. These counts move charge from anions to cations, so they compare only between sites with like neighbours, and to about 0.03 electron. In our tests an imbalance of under 0.2 electron followed the gradient poorly."]}, "run_times": {"this_property": ["r²SCAN single point with electric field gradients (12 atoms, 192 k-points): 14 s on 4 vCPUs (AMD EPYC).", "r²SCAN single point (12 atoms, 192 k-points): 21 s on 4 vCPUs (AMD EPYC).", "Together these used 2.3 vCPU-minutes."]}}